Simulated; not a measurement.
{"formula": "Li2LaAlH8", "space_group": "P-1", "property": "Bader charges", "method": {"name": "r²SCAN, with Bader's analysis of the density", "program": "our DFT code", "known_error": "In our tests on over 100 crystals, our DFT code's and VASP's mean charges of an element differed by 0.01 e in the median, and by about 0.3 e at most, in perchlorates, where our DFT code's match a calculation with all the electrons."}, "notes": ["Sites are numbered by element in the order of the structure's list, and are given only where an element's atoms differ by 0.05 e or more.", "A Bader charge is not an oxidation state: in a salt it's usually smaller, and in an alloy it also counts how the atoms share the space.", "Our own script averages the atoms' charges, and gives any maximum of the density on a bond between two like atoms of a non-metal or metalloid to those atoms.", "The remaining notes are on the crystal's structure and ground state.", "The gap in r²SCAN is typically 20 to 30% too narrow, by our tests."], "structure": {"cell": {"a": 4.56, "b": 4.564, "c": 5.799, "alpha": 89.41, "beta": 73.91, "gamma": 86.96}, "sites": [["Li", "2i", 0.448, 0.5211, 0.2461], ["La", "1a", 0, 0, 0], ["Al", "1f", 0.5, 0, 0.5], ["H", "2i", 0.1923, 0.2289, 0.6185], ["H", "2i", 0.2169, 0.4859, 0.0404], ["H", "2i", 0.2808, 0.7263, 0.6357], ["H", "2i", 0.4239, 0.9573, 0.2155]], "relaxed_in": "r²SCAN", "starting_structure": "a calculated one from the Alexandria database"}, "values": {"mean_charges_e": {"Li": 0.88, "La": 1.88, "Al": 2.34, "H": -0.75}, "charges_of_unlike_sites_e": {"H1": -0.75, "H2": -0.71, "H3": -0.78, "H4": -0.76}, "mean_basin_volumes_Å3": {"Li": 3.5, "La": 20.6, "Al": 4.4, "H": 10.5}}, "ground_state": {"method": "r²SCAN", "program": "our DFT code", "energy_above_hull_meV_per_atom": 55, "magnetic_order": "none"}, "run_times": {"this_property": ["Our DFT code, r²SCAN single point with Bader charges (12 atoms, 336 k-points): 6 s on 16 vCPUs (Intel Xeon)."]}}